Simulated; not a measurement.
{"material": "amorphous Ti₀.₇Si₀.₃O₂ on InAlAs₂", "family": "amorphous insulators on silicon, germanium and other cubic channels", "design": {"channel": "InAlAs2", "host": "Ti", "guest": "Si", "share": 0.3, "nitrogen": 0}, "what": "one cell of amorphous Ti₀.₇Si₀.₃O₂", "formula": "Ti25O72Si11", "method": "Quenched from the melt with the learned potential PET-MAD, which also gave the vibrations, and relaxed with its cell in r²SCAN (our DFT code). The gap with vibrations is from one snapshot, so its difference from the gap at rest is noisy. A gap is at Γ. It passes over one filled level for every 20 anions, and up to as many empty ones that are spread over fewer than ten atoms. The number of empty levels that are passed over is 3 in r²SCAN, 2 in HSE06, and in dielectric-dependent PBE0 2 at rest and 4 in the snapshot. So those four gaps may not all end on the same level. With 2 empty levels passed over in each, and the same filled ones, the gaps would be 3.79, 5.04, 6.30 and 5.96 eV. Our DFT code is version 0.2.0, and VASP is version 6.6.1, in our patched build r10. PET-MAD gives forces in two ways, as the gradient of its energy and by a quicker direct prediction, which needn't agree with it. This cell was quenched with the gradient, and the glasses in the method's own check against measurements with the direct forces. The optical permittivity is from r²SCAN in VASP.", "check_against_measurements": {"summary": "This method failed its check, against internal photoemission from one group on 12 channels and photoemission from seven groups on silicon. Between channels, a change in the insulator's conduction edge over the channel's valence edge was 0.68 eV off (root mean square), where 0.5 was allowed and predicting no change gives 0.70. A change of insulator was 0.69 eV off for electrons, against 0.64, and 0.87 for holes, against 0.92. Without silica, both were about twice as far off as predicting no change. Against internal photoemission, the conduction edges of insulators other than silica lay 0.5 eV too low on silicon, on average, and 0.5 eV too high on germanium. Barriers for holes were 0.7 eV too high on average, and Al₂O₃'s and HfO₂'s on silicon 0.9 to 2.3 eV too high. Nine of the alloy channels weren't compared, SiGe among them. The channel's gap, which the barrier for electrons subtracts, is unchecked, as are the density, the permittivity and the bonds.", "properties": {}}, "caveats": ["By our own rule, a cell is partly crystallised if its cations' strongest Bragg peak is over half a perfect crystal's. Glassy ones have 0.15 to 0.4 of it, and some lie between.", "The hybrid's gaps of these glasses can miss those of real films by about 2 eV either way. Silica's is 9.9 eV against a measured 8.9 (Afanas'ev and Stesmans, 2000)."], "quench_ps": 13.8, "partly_crystallised": false, "density_g_cm3": 2.561, "optical_permittivity_zz": 3.348, "gap_ev": {"r2scan": 3.801, "hse06": 5.04, "dielectric_dependent_pbe0": 6.304, "dielectric_dependent_pbe0_with_vibrations": 6.038}, "cations": {"Si": {"anions_around": 4.0, "median_bond_angstrom": 1.628}, "Ti": {"anions_around": 4.48, "median_bond_angstrom": 1.825}}, "largest_force_left_ev_angstrom": 0.06, "structure_from_learned_potential": {"lattice_angstrom": [[12.042, 0.0, 0.0], [0.0, 12.042, 0.0], [0.0, 0.0, 12.042]], "sites_fractional": [["O", 0.2061, 0.112, 0.7298], ["Si", 0.129, 0.0414, 0.2732], ["O", 0.357, 0.4756, 0.5106], ["O", 0.132, 0.0873, 0.9576], ["Ti", 0.7087, 0.5066, 0.9423], ["Si", 0.2652, 0.2151, 0.665], ["O", 0.3173, 0.7121, 0.6024], ["O", 0.5587, 0.0151, 0.4965], ["Si", 0.9021, 0.7741, 0.5426], ["O", 0.1172, 0.596, 0.2895], ["O", 0.259, 0.7175, 0.1644], ["O", 0.6129, 0.6869, 0.7341], ["Ti", 0.0975, 0.0526, 0.8164], ["O", 0.0991, 0.445, 0.9086], ["O", 0.9697, 0.1192, 0.7748], ["O", 0.7676, 0.547, 0.2519], ["Ti", 0.2813, 0.5561, 0.6124], ["Ti", 0.7082, 0.8861, 0.2745], ["O", 0.6506, 0.3454, 0.1955], ["O", 0.9871, 0.7341, 0.641], ["O", 0.3944, 0.3094, 0.3059], ["O", 0.1925, 0.1158, 0.3697], ["O", 0.7578, 0.3517, 0.4105], ["O", 0.5719, 0.4914, 0.8816], ["O", 0.0638, 0.1303, 0.1931], ["Ti", 0.5893, 0.0867, 0.0785], ["Ti", 0.481, 0.831, 0.9083], ["O", 0.7717, 0.7708, 0.5785], ["O", 0.9446, 0.5919, 0.0725], ["O", 0.3599, 0.4873, 0.9153], ["O", 0.1766, 0.7641, 0.4152], ["O", 0.6789, 0.9316, 0.673], ["O", 0.542, 0.7856, 0.5543], ["Ti", 0.4758, 0.7274, 0.6717], ["Ti", 0.6358, 0.0185, 0.8091], ["Ti", 0.1103, 0.2058, 0.4598], ["O", 0.6931, 0.1869, 0.0426], ["O", 0.199, 0.9585, 0.1935], ["O", 0.6509, 0.9912, 0.1812], ["O", 0.1436, 0.931, 0.5589], ["Ti", 0.2554, 0.3899, 0.8725], ["O", 0.028, 0.2849, 0.3668], ["Ti", 0.3045, 0.8599, 0.1431], ["O", 0.8446, 0.2503, 0.1814], ["O", 0.8056, 0.5197, 0.8295], ["O", 0.9837, 0.4302, 0.2071], ["O", 0.4221, 0.5794, 0.7271], ["O", 0.1821, 0.5195, 0.1058], ["Ti", 0.1689, 0.1915, 0.0628], ["Si", 0.2259, 0.5953, 0.2078], ["O", 0.3742, 0.8745, 0.0076], ["Ti", 0.9862, 0.2794, 0.2178], ["Ti", 0.4603, 0.9552, 0.3632], ["Si", 0.8581, 0.4296, 0.7454], ["O", 0.0615, 0.3029, 0.076], ["O", 0.7898, 0.7788, 0.2024], ["Ti", 0.2504, 0.8325, 0.522], ["Ti", 0.4048, 0.4476, 0.3664], ["O", 0.4865, 0.1754, 0.1401], ["Ti", 0.7156, 0.7935, 0.742], ["O", 0.7831, 0.4221, 0.634], ["O", 0.3286, 0.5391, 0.275], ["Ti", 0.0429, 0.4725, 0.0761], ["Ti", 0.6842, 0.4363, 0.3092], ["O", 0.4258, 0.0967, 0.3271], ["O", 0.55, 0.4826, 0.3628], ["O", 0.7668, 0.3913, 0.0206], ["Ti", 0.084, 0.6465, 0.4233], ["Si", 0.8521, 0.1791, 0.7531], ["O", 0.0613, 0.6495, 0.8393], ["O", 0.7574, 0.1055, 0.8165], ["Si", 0.7402, 0.2931, 0.1086], ["O", 0.0183, 0.1041, 0.5206], ["O", 0.3037, 0.308, 0.754], ["O", 0.3558, 0.9116, 0.4592], ["Ti", 0.7409, 0.3033, 0.5514], ["Si", 0.4579, 0.5598, 0.859], ["O", 0.7149, 0.6251, 0.0332], ["Si", 0.0361, 0.9755, 0.4874], ["Ti", 0.9957, 0.7742, 0.7847], ["Ti", 0.5132, 0.1357, 0.5856], ["O", 0.5974, 0.2585, 0.5603], ["O", 0.1814, 0.2725, 0.5756], ["O", 0.9391, 0.6959, 0.4391], ["O", 0.0477, 0.965, 0.3521], ["Si", 0.0798, 0.5236, 0.799], ["O", 0.8598, 0.306, 0.8011], ["O", 0.3687, 0.1696, 0.5904], ["Ti", 0.6554, 0.8876, 0.5125], ["O", 0.983, 0.474, 0.7201], ["O", 0.4338, 0.8407, 0.7668], ["O", 0.6378, 0.8616, 0.8643], ["O", 0.9325, 0.9036, 0.5275], ["Si", 0.3933, 0.1925, 0.2366], ["O", 0.5514, 0.0242, 0.945], ["O", 0.1529, 0.5702, 0.5337], ["O", 0.4697, 0.6812, 0.9207], ["O", 0.2512, 0.2836, 0.9737], ["O", 0.5392, 0.0966, 0.7255], ["O", 0.8185, 0.1931, 0.6219], ["O", 0.4147, 0.8877, 0.235], ["Ti", 0.8165, 0.6403, 0.1442], ["O", 0.2014, 0.505, 0.7406], ["O", 0.8495, 0.7834, 0.8134], ["O", 0.5849, 0.8504, 0.3589], ["O", 0.7626, 0.9297, 0.4067], ["O", 0.0721, 0.9023, 0.8076], ["O", 0.2772, 0.1787, 0.1707]]}, "structure_after_r2scan": {"lattice_angstrom": [[12.143, 0.168, 0.048], [0.168, 11.918, -0.113], [0.048, -0.113, 11.911]], "sites_fractional": [["O", 0.206, 0.1122, 0.7282], ["Si", 0.1258, 0.0426, 0.2773], ["O", 0.3574, 0.478, 0.5105], ["O", 0.1333, 0.0855, 0.9575], ["Ti", 0.7033, 0.5028, 0.938], ["Si", 0.2659, 0.2154, 0.6669], ["O", 0.3208, 0.7189, 0.6042], ["O", 0.5609, 0.0146, 0.4968], ["Si", 0.9047, 0.7834, 0.5404], ["O", 0.1226, 0.5985, 0.2866], ["O", 0.2573, 0.7129, 0.1515], ["O", 0.6163, 0.6838, 0.7319], ["Ti", 0.0997, 0.0493, 0.8143], ["O", 0.1005, 0.4397, 0.9042], ["O", 0.9686, 0.1109, 0.7735], ["O", 0.7671, 0.5397, 0.2521], ["Ti", 0.2823, 0.5632, 0.6134], ["Ti", 0.707, 0.8827, 0.2718], ["O", 0.646, 0.3425, 0.1948], ["O", 0.989, 0.7373, 0.6369], ["O", 0.3932, 0.309, 0.3099], ["O", 0.19, 0.1159, 0.3746], ["O", 0.7579, 0.3409, 0.4073], ["O", 0.568, 0.4883, 0.8773], ["O", 0.0634, 0.132, 0.195], ["Ti", 0.5854, 0.085, 0.0784], ["Ti", 0.4845, 0.8396, 0.9107], ["O", 0.7754, 0.7711, 0.5751], ["O", 0.9394, 0.5842, 0.0667], ["O", 0.3573, 0.4955, 0.9182], ["O", 0.1895, 0.7716, 0.407], ["O", 0.6778, 0.9303, 0.6742], ["O", 0.5434, 0.7845, 0.5531], ["Ti", 0.4793, 0.7297, 0.6736], ["Ti", 0.6371, 0.019, 0.8085], ["Ti", 0.1094, 0.2129, 0.4647], ["O", 0.6948, 0.1765, 0.0452], ["O", 0.1974, 0.9564, 0.1973], ["O", 0.6388, 0.9878, 0.1838], ["O", 0.1392, 0.9322, 0.5617], ["Ti", 0.2582, 0.3918, 0.8777], ["O", 0.0237, 0.2891, 0.3706], ["Ti", 0.3036, 0.8563, 0.1445], ["O", 0.8442, 0.2545, 0.1798], ["O", 0.8045, 0.5189, 0.8279], ["O", 0.9885, 0.434, 0.2118], ["O", 0.4211, 0.5832, 0.7276], ["O", 0.1842, 0.5112, 0.1021], ["Ti", 0.1697, 0.1919, 0.0624], ["Si", 0.2289, 0.5923, 0.2015], ["O", 0.3759, 0.8828, 0.0122], ["Ti", 0.9839, 0.2818, 0.2204], ["Ti", 0.4601, 0.9515, 0.3643], ["Si", 0.8594, 0.4258, 0.7428], ["O", 0.0562, 0.3009, 0.0736], ["O", 0.7903, 0.7739, 0.1984], ["Ti", 0.2532, 0.8383, 0.5229], ["Ti", 0.4075, 0.4505, 0.3657], ["O", 0.4824, 0.1798, 0.1365], ["Ti", 0.718, 0.79, 0.742], ["O", 0.7844, 0.4179, 0.6312], ["O", 0.3334, 0.5403, 0.2694], ["Ti", 0.044, 0.4682, 0.0762], ["Ti", 0.6831, 0.4319, 0.311], ["O", 0.4256, 0.0925, 0.3224], ["O", 0.5512, 0.484, 0.3672], ["O", 0.7583, 0.3836, 0.0143], ["Ti", 0.0919, 0.6598, 0.4197], ["Si", 0.8514, 0.1736, 0.7523], ["O", 0.0571, 0.6458, 0.8379], ["O", 0.7578, 0.1037, 0.819], ["Si", 0.7373, 0.2888, 0.1069], ["O", 0.0194, 0.1141, 0.5284], ["O", 0.308, 0.3053, 0.7597], ["O", 0.3584, 0.9216, 0.4689], ["Ti", 0.7379, 0.2978, 0.5504], ["Si", 0.4558, 0.5632, 0.8601], ["O", 0.7075, 0.6204, 0.034], ["Si", 0.0325, 0.9831, 0.4933], ["Ti", 0.9963, 0.7744, 0.7841], ["Ti", 0.5145, 0.1382, 0.5873], ["O", 0.5938, 0.2622, 0.5602], ["O", 0.1832, 0.2794, 0.5807], ["O", 0.9474, 0.714, 0.4293], ["O", 0.0426, 0.9703, 0.3562], ["Si", 0.0792, 0.5185, 0.7946], ["O", 0.8619, 0.3026, 0.7998], ["O", 0.3692, 0.1676, 0.59], ["Ti", 0.6561, 0.8841, 0.5111], ["O", 0.9835, 0.4674, 0.7164], ["O", 0.439, 0.8497, 0.7676], ["O", 0.6415, 0.8604, 0.8655], ["O", 0.9279, 0.9164, 0.5368], ["Si", 0.3906, 0.1921, 0.2365], ["O", 0.5467, 0.0199, 0.9448], ["O", 0.156, 0.5839, 0.534], ["O", 0.4727, 0.6871, 0.9198], ["O", 0.2537, 0.2852, 0.9797], ["O", 0.541, 0.103, 0.7291], ["O", 0.8136, 0.1848, 0.6211], ["O", 0.409, 0.8714, 0.2445], ["Ti", 0.8121, 0.6316, 0.1418], ["O", 0.2021, 0.5045, 0.7373], ["O", 0.8513, 0.7865, 0.8136], ["O", 0.5879, 0.8441, 0.3574], ["O", 0.7621, 0.9263, 0.4044], ["O", 0.0792, 0.8977, 0.8083], ["O", 0.2743, 0.1779, 0.1744]]}, "run_times": ["r²SCAN and HSE06 on the channel's crystal in our DFT code (8 atoms): 322 s on 16 vCPUs (Intel Xeon).", "melt and quench of the insulator on the channel with PET-MAD, 10 runs (250 atoms): 665 to 2,977 s each on 16 vCPUs (AMD EPYC, Intel Xeon).", "r²SCAN relaxation of the stack in our DFT code, 10 runs (250 atoms): 241 to 758 s each on 16 vCPUs (AMD EPYC, Intel Xeon).", "melt, quench and vibrations of the glass with PET-MAD, on its energy's gradient, 6 runs (108 atoms): 2,874 to 3,163 s each on 4 vCPUs (Intel Xeon).", "r²SCAN relaxation of the glass in our DFT code, 6 runs (108 atoms): 190 to 304 s each on 16 vCPUs (AMD EPYC).", "levels of the glass in our DFT code, once with HSE06 and twice with dielectric-dependent PBE0, 6 runs (108 atoms): 334 to 1,108 s each on 16 vCPUs (AMD EPYC, Intel Xeon)."]}